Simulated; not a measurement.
{"molecule": "SiClBrI", "what": "The cross section and rate for the ionisation of bromochloroiodosilyl radical by electrons, with its polarisability, in the gas", "formula": "BrClISi", "about": "Each species is calculated as one molecule in vacuum, in its lowest form found. Molecules are chosen to fill series, and some have never been made.", "series": ["The ions of SiBrIX, in the gas", "The ions of SiClIX, in the gas", "The ions of SiClBrX, in the gas", "The ions of SiClₙBrI, in the gas", "The ions of SiClBrₙI, in the gas", "The ions of SiClBrIₙ, in the gas"], "method": {"structure": "The lowest form found of the neutral, a doublet, from starts that the learned potential OrbMol-v2 proposed. It was relaxed in ωB97X-D3(BJ), in PySCF.", "cross_section": "The binary-encounter-Bethe (BEB) model of Kim and Rudd (Phys. Rev. A 50, 3954), a formula with no fitted constant, on the binding and kinetic energies of Hartree–Fock orbitals from PySCF 2.15.1. Those are in def2-TZVP. The level with the largest share (90%) of the orbital that ωB97X-D3(BJ)'s ion lacks is moved to ωB97M-V's vertical ionisation energy, as is any that lies above that, and the others keep Hartree–Fock's energies, which are often too deep. The rates depend strongly on those levels, so they're rougher than the peak. It's the total over all the ions that a collision gives, but leaves out excitation followed by autoionisation. Orbitals of like energies are listed together. Atoms beyond Ne have that basis uncontracted, and SBKJC core potentials, after Huo and Kim (Chem. Phys. Lett. 319, 576). Ionisation from those cores is left out.", "on_G₀W₀'s_levels": "The same sum, on ωB97X-D3(BJ)'s orbitals in that basis, with their binding energies from PySCF's G₀W₀ (density-fitted, by analytic continuation), and with no level moved. Each estimates a band of the photoelectron spectrum, without spin–orbit coupling, though beyond about 20 eV a real band often breaks up into satellites. Levels that DFT puts deeper than 40 eV only keep DFT's energies, and are marked so. A level's make-up is Löwdin's, in the free atoms' orbitals. Each spin has levels of its own, which only roughly stand for the ion's multiplets.", "dipole_and_polarisability": "ωB97M-V without its VV10 term, in PySCF, with all electrons in x2c-TZVPPall and diffuse functions. The polarisability is the electronic part alone, from the dipole in small static fields."}, "checks_against_measurements": ["On 13 measured peak cross sections of main-group molecules (etchants, CO2 and halides of Si, Ga, Ge and Sn), BEB on Hartree–Fock's levels is off by a mean of 1.54 Å² (20.6%), and it misses the limits that were set beforehand (20% in values, 50% in their differences, and 85% of those with the right sign). Its mean signed error is -9.8%, and its largest is 3.71 Å². Its differences between related molecules are 38% off, and 10 of the 11 that are clearly not zero have the right sign. On those 13, BEB on G₀W₀'s levels is off by 22.7%, and misses the limits too. On 7 more (alcohols, oxides of nitrogen and C2H2), which are too few to judge, the two are off by 12.5% and 20.6%, or 16.1% and 19.5% with a rough value for SiMe4.", "The rates, and the cross sections away from the peak, aren't checked.", "On 240 measured photoelectron bands up to 20 eV, of 50 small closed-shell molecules with no metal (matched in order), G₀W₀ is off by a mean of 0.24 eV (1.6%) and at most 1.0 eV, which passes the limit of 3% that was set beforehand. On 58 measured first bands of closed shells, many with heavy atoms, G₀W₀ is off by a mean of 0.15 eV (1.3%) and at most 0.5 eV, which passes the limit of 3% that was set beforehand. Radicals' aren't checked.", "On 16 measured polarisabilities (of hydrides, halides, three metallocenes and OsO4), ωB97M-V is off by a mean of 0.31 Å³ (3.6%), which passes the limit of 6% that was set beforehand, as do its trends. It had no case like this one, so this counts as unchecked."], "vertical_ionisation_energy_eV": {"ωB97M-V": 8.48, "PBE0-D3(BJ)": 8.58, "r²SCAN-D4": 8.57, "B2GP-PLYP-D3(BJ)": 8.49, "CCSD(T)": 8.48}, "Hartree–Fock_orbitals_[binding_eV,kinetic_eV,electrons]": [[9.5, 17.1, 1, "moved to the ionisation energy"], [10.7, 14.3, 3], [11.0, 14.9, 1], [12.0, 18.3, 3], [12.5, 18.7, 2], [12.9, 19.8, 1], [13.7, 20.6, 1], [14.3, 18.1, 3], [14.7, 19.3, 1], [15.1, 19.8, 1], [17.9, 15.9, 1], [18.9, 14.4, 1], [25.1, 10.0, 2], [28.8, 13.0, 2], [30.6, 13.5, 2]], "BEB_cross_section_Å²": {"10 eV": 0.214, "12 eV": 0.899, "15 eV": 3.14, "20 eV": 7.01, "30 eV": 11.6, "50 eV": 14.6, "70 eV": 14.7, "100 eV": 13.6, "200 eV": 10.1, "500 eV": 5.62, "1000 eV": 3.33}, "its_peak": {"eV": 60, "Å²": 14.8}, "BEB_rate_coefficient_for_Maxwellian_electrons_m³_per_s": {"kT = 2 eV": {"value": 5.5e-16, "with_the_methods'_highest_and_lowest_ionisation_energies": [5.4e-16, 5.5e-16]}, "kT = 3 eV": {"value": 4.2e-15, "with_the_methods'_highest_and_lowest_ionisation_energies": [4.1e-15, 4.2e-15]}, "kT = 5 eV": {"value": 2.5e-14, "with_the_methods'_highest_and_lowest_ionisation_energies": [2.5e-14, 2.5e-14]}, "kT = 10 eV": {"value": 1.2e-13, "with_the_methods'_highest_and_lowest_ionisation_energies": [1.2e-13, 1.2e-13]}}, "on_G₀W₀'s_levels": {"G₀W₀_levels_[binding_eV,kinetic_eV,electrons,make-up]": [[8.8, 17.5, 1, "30% Si 3p, 23% I 5p"], [10.3, 14.9, 3, "82% I 5p"], [10.6, 15.0, 1, "78% I 5p"], [11.4, 18.7, 3, "70% Br 4p"], [11.8, 18.0, 1, "55% Br 4p, 22% Cl 3p"], [11.9, 20.2, 1, "46% Cl 3p, 27% Br 4p"], [12.2, 20.4, 1, "51% Cl 3p, 25% Br 4p"], [12.9, 19.5, 1, "71% Cl 3p"], [13.3, 17.7, 2, "51% Cl 3p"], [13.6, 16.8, 1, "35% Cl 3p, 25% I 5p"], [13.9, 19.5, 1, "40% Cl 3p, 33% Br 4p"], [14.2, 19.8, 1, "43% Cl 3p, 30% Br 4p"], [16.7, 15.3, 1, "29% Cl 3p, 27% Si 3s"], [17.2, 14.4, 1, "34% Si 3s, 24% Cl 3p"], [21.8, 10.3, 2, "80% I 5s"], [24.7, 13.5, 2, "76% Br 4s"], [26.0, 13.2, 2, "72% Cl 3s"]], "BEB_cross_section_Å²": {"10 eV": 0.145, "12 eV": 1.09, "15 eV": 3.82, "20 eV": 8.03, "30 eV": 13.0, "50 eV": 16.1, "70 eV": 16.1, "100 eV": 14.9, "200 eV": 10.9, "500 eV": 6.04, "1000 eV": 3.57}, "its_peak": {"eV": 58, "Å²": 16.3}, "BEB_rate_coefficient_for_Maxwellian_electrons_m³_per_s": {"kT = 2 eV": 6.2e-16, "kT = 3 eV": 4.8e-15, "kT = 5 eV": 2.9e-14, "kT = 10 eV": 1.3e-13}, "agreement": "Its first level, at 8.84 eV, is 3% above ωB97M-V's vertical ionisation energy without its spin–orbit shift. Its peak is 10% above that on Hartree–Fock's levels, and its rate at kT = 3 eV is 16% above theirs."}, "in_ωB97M-V": {"dipole_moment_D": 0.55, "mean_polarisability_Å³": 14.9}, "atoms_in_ωB97X-D3(BJ)_Å": "Si 0.000 0.000 0.000; Cl 1.495 -1.078 -0.881; Br 0.647 2.102 0.153; I -0.459 -0.889 2.193", "run_times": ["ωB97X-D3(BJ) relaxations of a neutral species, with its vibrations, and its single points in four functionals and with spin–orbit coupling, and its ions at that structure, its Hartree–Fock orbitals and its dipole in small fields, in PySCF (4 atoms): 438 s on 4 vCPUs (AMD EPYC).", "ωB97X-D3(BJ) single points of a neutral and its cation, with the neutral's Hartree–Fock orbitals and G0W0 levels, in PySCF (4 atoms): 65 s on 4 vCPUs (AMD EPYC)."]}